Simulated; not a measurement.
{"formula": "Ta2Sn", "space_group": "I4/mmm", "property": "plasma frequency and Fermi velocity", "method": {"name": "r²SCAN", "program": "The DFT code and BoltzTraP2 26.3.1", "known_error": "In our tests on 28 metals, its plasma frequencies missed the measured ones by 13% in the median and were mostly too high, most of all in the magnets Fe and FeSn, at 1.7 and 2.6 times the measured."}, "notes": ["BoltzTraP2 interpolated the bands from 338 irreducible k-points. The sums over the Fermi surface are at 300 K, without spin–orbit coupling. The plasma frequency is Drude's, unscreened. All electrons are taken to have one mean free path λ, which isn't calculated. Correlations that make electrons heavier are left out.", "The remaining notes are on the crystal's structure and ground state.", "r²SCAN puts grey tin, the reference for Sn, about 0.1 eV per atom too far below white tin, the metal (against the real difference in Mehl et al., arXiv:2010.07168). So a metal's formation energy can be about 0.1 eV too high for each Sn atom, as our fit to measured intermetallics also finds, with a wide scatter. That changes its energy above the hull only where elemental Sn is a competing phase."], "values": {"plasma_frequency_eV": 4.4, "rms_fermi_velocity_1e5_m_per_s": 6.17, "resistivity_times_mean_free_path_1e-16_ohm_m2": 16.9, "lowest_plasma_frequency_eV": 4.18, "highest_plasma_frequency_eV": 4.82, "resistivity_times_mean_free_path_along_best_axis_1e-16_ohm_m2": 14.5, "resistivity_times_mean_free_path_along_worst_axis_1e-16_ohm_m2": 18.4}, "structure": {"cell": {"a": 3.544, "c": 9.063}, "sites": [["Ta", "4e", 0, 0, 0.3267], ["Sn", "2a", 0, 0, 0]], "relaxed_in": "r²SCAN", "starting_structure": "a calculated one from the Alexandria database"}, "ground_state": {"method": "r²SCAN", "program": "dft", "energy_above_hull_meV_per_atom": 41, "magnetic_order": "none"}, "notes_on_the_results": {"notes": ["The plasma frequency is 4.18 eV in the ab plane and 4.82 along c, with a root mean square of 4.40. On their own k-mesh, these sums have 0.37 states per eV and atom at the Fermi level.", "The resistivity times λ is 18.4 × 10⁻¹⁶ Ω m² in the ab plane and 14.5 along c, with a harmonic mean of 16.9."]}, "run_times": {"this_property": ["r²SCAN single point with band energies, 3 runs (3 atoms, 864 k-points): from 7 s (bands at 153 k-points) to 11 s (bands at 320 k-points) on 4 vCPUs (AMD EPYC), summing to 28 s.", "BoltzTraP2, band interpolation and Boltzmann transport, 2 runs (3 atoms, 3 bands): 8 s (153 irreducible k-points) and 9 s (338 irreducible k-points) on 4 vCPUs (AMD EPYC).", "Together these used 3.0 vCPU-minutes."]}}